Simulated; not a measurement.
{"formula": "PbI2", "space_group": "P-3m1", "property": "one free layer's structure and bands, and the energy to peel it off the crystal", "method": {"name": "r²SCAN+rVV10, with HSE06 for the gap that is marked so", "program": "dft", "known_error": "In our tests its exfoliation energies lay within the wide scatter of measurements for three crystals and 35% under the one measurement for a fourth, the gaps of 11 monolayers were on average a fifth narrower than tunnelling spectra give on a substrate (which itself narrows them), and the ionisation energies of three dichalcogenides were within 0.15 eV of the usual values on a substrate, so that with the narrow gaps their affinities came out 0.4 to 0.6 eV too large, while wide-gap BN's ionisation energy was 1.5 eV too small. Those tests were all without HSE06."}, "notes": ["The layer's other figures leave out spin–orbit coupling.", "The shortest contact between the crystal's layers is I–I.", "The layer was relaxed with about 14 Å of vacuum between its images, keeping its symmetry, and wasn't tested for distortions or unstable vibrations. Its cell is converged to about 0.3% by its stress, with any steps made between relaxations in fixed cells.", "The space group and the ground state are the bulk crystal's, as are the sizes of the errors in the later notes, though their warnings about the method hold for the layer too.", "The remaining notes are on the crystal's structure and ground state.", "Without spin–orbit coupling, the gap in r²SCAN+rVV10 of a halide of Tl or Pb is typically about 10% too narrow.", "With spin–orbit coupling a gap in r²SCAN+rVV10 is usually too narrow, so it needn't be nearer the real one than the gap without."], "caution": "Some of these results are doubtful; see the notes after them.", "structure": {"free_layer": {"layer_group_in_its_standard_setting": "p-3m1", "cell": {"a": 4.56, "b": 4.56, "gamma": 120.0}, "columns": ["element", "x", "y", "height_Å"], "atoms": [["Pb", 0.0, 0.0, 0.0], ["I", 0.3333, 0.6667, -1.886], ["I", 0.6667, 0.3333, 1.886]], "relaxed_in": "r²SCAN+rVV10"}, "bulk_crystal": {"cell": {"a": 4.56, "c": 7.053}, "sites": [["Pb", "1a", 0, 0, 0], ["I", "2d", "1/3", "2/3", 0.2667]], "relaxed_in": "r²SCAN+rVV10", "starting_structure": "a measured one from the Crystallography Open Database"}}, "values": {"exfoliation_energy_meV_per_Å2": 11.4, "exfoliation_energy_meV_per_atom": 68, "layer_band_gap_eV": 2.95, "layer_gap_is_direct": false, "layer_least_direct_gap_eV": 3.29, "layer_valence_top_at": "a point 0.3 of the way from Γ to K", "layer_conduction_bottom_at": "Γ", "layer_band_gap_hse06_eV": 3.3, "layer_band_gap_with_spin_orbit_eV": 2.12, "layer_ionisation_energy_eV": 6.62, "layer_electron_affinity_eV": 3.67, "layer_magnetic_order": "none", "layer_thickness_between_outermost_nuclei_Å": 3.77, "layer_strain_when_freed_percent": 0.0, "layer_spacing_in_the_crystal_Å": 7.05, "shortest_contact_between_layers_Å": 4.21}, "ground_state": {"method": "r²SCAN+rVV10", "program": "dft", "energy_above_hull_meV_per_atom": 0, "magnetic_order": "none"}, "notes_on_the_results": {"notes": ["Where the edges lie is less sure than the gap, since other valleys may come close.", "In HSE06, by the DFT code, at the same positions and without spin–orbit coupling, the layer's gap is 3.30 eV, indirect by 0.35 eV. The crystal's gap in HSE06 is 2.93 eV.", "In the DFT code's r²SCAN+rVV10, the layer's gap is 2.12 eV with spin–orbit coupling and 2.95 eV without."]}, "run_times": {"this_property": ["r²SCAN+rVV10 single point, 7 runs (3 atoms): from 5 s (25 k-points, cell with vacuum) to 10 s (36 k-points, cell with vacuum) on 4 vCPUs (AMD EPYC), summing to 53 s.", "r²SCAN+rVV10 relaxation in a fixed cell, 2 runs (3 atoms, 25 k-points, cell with vacuum): 9 s (4 steps) and 12 s (3 steps) on 4 vCPUs (AMD EPYC).", "r²SCAN+rVV10 single point with band energies, 10 runs (3 atoms, 25 k-points, cell with vacuum): from 7 s (bands at 12 k-points) to 15 s (bands at 50 k-points) on 4 vCPUs (AMD EPYC), summing to 1.7 min.", "HSE06 single point with band energies, 2 runs (3 atoms): 14 s (100 k-points, bands at 1 k-point) and 18 s (36 k-points, bands at 3 k-points, cell with vacuum) on 16 vCPUs (AMD EPYC).", "r²SCAN+rVV10+SOC single point with band energies (3 atoms, 36 k-points, bands at 10 k-points, cell with vacuum): 12 s on 4 vCPUs (AMD EPYC).", "r²SCAN+rVV10+SOC single point with band energies (3 atoms, 36 k-points, with a search for the band edges over many further k-points, cell with vacuum): 8 s on 16 vCPUs (AMD EPYC).", "Together these used 23 vCPU-minutes."]}}